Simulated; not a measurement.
{"formula": "MgHgZnF6", "space_group": "P-31c", "property": "refractive index and optical absorption", "method": {"name": "r²SCAN by independent particles, moved to HSE06's gap, without excitons, local fields, phonons or spin–orbit coupling", "program": "dft", "known_error": "In our tests on 54 crystals with direct gaps over 1.2 eV, it missed the refractive index measured below the gap by 3% on average, while Abbe numbers were about a quarter too high, and absorption near the edge was often only half the measured."}, "notes": ["If p, d or f levels of Hg form a band edge, spin–orbit coupling mixes them, which can brighten a weak or forbidden transition, though not one that parity forbids, and can shrink the spread between polarisations.", "The onsets rest on HSE06's gap, which is too narrow in such halides, and leave out excitons, which lower a real edge and so take back part of that error. In our tests on five, that gap lay from 1.5 eV under the measured edge of absorption to 0.3 above it.", "The remaining notes are on the crystal's structure and ground state.", "The gap of a halide in r²SCAN is typically 25 to 35% too narrow, by our tests."], "caution": "Some of these results are doubtful; see the notes after them.", "structure": {"cell": {"a": 5.272, "c": 9.667}, "sites": [["Mg", "2c", "1/3", "2/3", 0.25], ["Hg", "2b", 0, 0, 0], ["Zn", "2d", "2/3", "1/3", 0.25], ["F", "12i", 0.0061, 0.3625, 0.139]], "relaxed_in": "r²SCAN", "starting_structure": "a calculated one from the Alexandria database"}, "values": {"refractive_index_at_long_wavelengths": 1.54, "electronic_permittivity": 2.38, "refractive_index_at_589_nm": 1.56, "refractive_index_at_589_nm_by_polarisation": {"across c": 1.56, "along c": 1.55}, "birefringence_at_long_wavelengths": 0.006, "birefringence_at_589_nm": 0.005, "abbe_number": 51, "onset_of_direct_absorption_at_1_per_μm_eV": 5.31, "onset_above_band_gap_eV": 0.84, "onset_of_direct_absorption_at_10_per_μm_eV": 6.02, "direct_absorption_at_589_nm_per_μm": 0, "efficiency_of_an_ideal_solar_cell_0.5_μm_thick_by_direct_absorption_percent": 0.0}, "ground_state": {"method": "r²SCAN", "program": "dft", "energy_above_hull_meV_per_atom": 29, "magnetic_order": "none"}, "notes_on_the_results": {"notes": ["Every transition is moved up by 1.55 eV, which makes the least direct gap 4.47 eV, as in HSE06. That is also its band gap.", "The transition across r²SCAN's least direct gap, at Γ, is forbidden or nearly so: its Kane energy 2|p|²/m is under 0.01 eV. The first transition at that point whose mean Kane energy is 1 eV or more lies 1.46 eV higher.", "Direct absorption that is under 1 per μm, but can still matter in a thick piece, begins at the least direct gap of 4.47 eV.", "Some polarisation reaches 1 per μm at 5.24 eV, and at 5.47 eV all of them do, a spread of 0.23 eV. By axis, it is first reached at 5.24 eV across c and 5.47 eV along c.", "Up to 11 eV, the mean ε₂, smoothed by 0.1 eV, has peaks of 1.4 at 6.6 eV, 1.7 at 8.5 eV and 0.98 at 10.4 eV.", "Spin–orbit coupling, which is left out, narrows the least direct gap by 0.09 eV, and may move the onsets by as much."]}, "run_times": {"this_property": ["HSE06 single point with band energies (18 atoms, 48 k-points, bands at 3 k-points): 41 s on 16 vCPUs (Intel Xeon).", "r²SCAN single point with independent-particle optics (18 atoms, 75 k-points, 136 bands, k·p interpolation between the k-points): 50 s on 4 vCPUs (Intel Xeon).", "r²SCAN single point with independent-particle optics (18 atoms, 75 k-points, 1 k-point for the optics, 28 empty bands): 18 s on 4 vCPUs (Intel Xeon).", "Together these used 15 vCPU-minutes."]}}